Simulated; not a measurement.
{"formula": "CdS", "space_group": "F-43m", "property": "a dopant's or impurity's charge states, levels and formation energy", "of": {"defect": "I on S's site"}, "series": ["Guests on S's site in CdS (F-43m)", "I on S's site in different crystals"], "results": {"r²SCAN": {"method": {"name": "r²SCAN supercell at one k-point, searched from several starting structures in PBEsol, corrected for its size, and set against HSE06's band edges, with the energies of the states that are stable or nearly so from a larger supercell of 128 atoms", "program": "VASP 6.6.1 for the supercells and the alignment of the band edges, and our DFT code for the host's permittivities, gap in HSE06 and competing phases, with our own scripts for the search, the relaxations and the size correction", "known_error": "As it's run here, 16 levels of single donors were 0.12 eV from measured ones on average, or 39% of their mean depth. It gave no value for 4 more, which may be the harder ones. The tests of the method as it's run here weren't blind: the calculation, and our rules for which values count, were refined after results on those cases had been seen, though nothing was fitted to them. With earlier builds and no larger supercell, a blind test missed our pass mark on 20 donors, whose depths were 0.15 eV from measured ones on average (75% of the mean depth). Formation energies were checked only for 8 interstitial 3d metals in Si, and were 0.43 eV (16%) from measured ones on average, and mostly too low.", "formation_energies": "They are VASP's, all lowered by 0.01 eV, which is our DFT code's difference from it on single points at a charge of +1, each with its own elements. That is because VASP's PAW files here are lighter."}, "values": {"host_band_gap_in_HSE06_eV": 2.11, "stable_charges": [1, 0], "further_charges_may_be_stable": true, "transition_levels": [{"charges": "+1/0", "rests_on": "a hydrogen-like model with r²SCAN's band mass", "above_valence_band_eV": 2.08, "below_conduction_band_eV": 0.03, "kind": "shallow donor"}], "formation_energy_with_fermi_level_at_valence_band_top_eV": {"+1": -1.41, "0": 0.67}, "formation_energy_with_fermi_level_in_mid_gap_eV": -0.35, "growth_for_these_energies": {"favours_the_defect": "most", "chemical_potentials_from_elements_at_0_K_eV": {"I": -1.09, "S": -1.61}, "in_equilibrium_with": ["elemental Cd", "solid CdI₂ from the Materials Project"]}}, "bader_charges": {"method": "Bader's partition of r²SCAN's density in our DFT code, on VASP's structures and spins, in units of e. They are usually much smaller than formal charges.", "by_the_cell's_charge": {"+1": {"guest": -0.43, "atom_that_it_replaces": -0.94, "nearest_neighbours": [{"element": "Cd", "count": 4, "mean_charge": 0.91, "in_the_perfect_crystal": 0.94}]}}}, "second_code": {"method": "Our DFT code repeated the stable states in r²SCAN as single points on VASP's structures and spins, with its own PAW files and its own energies of the elements. It then searched each for a lower electronic state, with the spin free and the atoms held. The structures, the band edges, any change in a larger supercell and any hydrogen-like estimate are taken from the first calculation, so those aren't checked.", "formation_energy_from_the_elements_in_mid_gap": {"VASP_eV": 0.18, "dft_eV": 0.17, "difference_as_percent": -4.9}, "search_by_charge": {"+1": "It found no state more than 0.05 eV lower."}}}, "HSE06": {"method": {"name": "HSE06 supercell at one k-point, with the atoms relaxed from where r²SCAN left them after a search in PBEsol, and corrected for its size, with r²SCAN's changes of energy in a larger supercell of 128 atoms", "program": "Our DFT code, after the semilocal runs in VASP 6.6.1, with our own scripts for the search, the relaxations and the size correction", "known_error": "As it's run here, 19 levels of single donors were 0.10 eV from measured ones on average, or 32% of their mean depth. It gave no value for 1 more, which may be the harder ones. The tests of the method as it's run here weren't blind: the calculation, and our rules for which values count, were refined after results on those cases had been seen, though nothing was fitted to them. With an earlier build of VASP, no larger supercell and the atoms held, a blind test missed our pass mark on 20 donors, whose depths were 0.13 eV from measured ones on average (59% of the mean depth)."}, "values": {"host_band_gap_eV": 2.11, "stable_charges": [1, 0], "further_charges_may_be_stable": true, "transition_levels": [{"charges": "+1/0", "rests_on": "a hydrogen-like model with r²SCAN's band mass", "above_valence_band_eV": 2.08, "below_conduction_band_eV": 0.03, "kind": "shallow donor"}]}}, "DD-RSH-CAM": {"method": {"name": "DD-RSH-CAM supercell at one k-point, with the atoms relaxed from where r²SCAN left them after a search in PBEsol, and corrected for its size, with r²SCAN's changes of energy in a larger supercell of 128 atoms", "program": "Our DFT code, after the semilocal runs in VASP 6.6.1, with our own scripts for the search, the relaxations and the size correction", "known_error": "As it's run here, 20 levels of single donors were 0.15 eV from measured ones on average, or 50% of their mean depth, and mostly too deep. The tests of the method as it's run here weren't blind: the calculation, and our rules for which values count, were refined after results on those cases had been seen, though nothing was fitted to them. With an earlier build of VASP, no larger supercell and the atoms held, a blind test missed our pass mark on 17 donors, whose depths were 0.19 eV from measured ones on average (79% of the mean depth)."}, "values": {"host_band_gap_eV": 2.68, "stable_charges": [1, 0], "further_charges_may_be_stable": true, "transition_levels": [{"charges": "+1/0", "rests_on": "a hydrogen-like model with r²SCAN's band mass", "above_valence_band_eV": 2.65, "below_conduction_band_eV": 0.03, "kind": "shallow donor"}]}}}, "agreement": "The functionals r²SCAN, HSE06 and DD-RSH-CAM agree that this defect can turn positive (a donor level), and that it is stable at a charge of +1 and 0. A level counts here however deep it is, and needn't dope the crystal. Further charges may be stable in each. The one level that can be compared is (+1/0): r²SCAN, HSE06 and DD-RSH-CAM make it shallow by the same hydrogen-like model, and differ by under 1% of the gap. These results aren't independent: the hybrids start from r²SCAN's structures and spins, or from each other's, and try no other charge, and r²SCAN takes HSE06's band edges.", "formation_energy_from_the_elements_in_mid_gap": {"about": "The guest comes from its element at 0 K, and any atom that it replaces returns to its own, so no compound limits their chemical potentials. The Fermi level is in the middle of HSE06's gap, and each method has its own lowest charge there. The elements have r²SCAN's structures and magnetic orders in each method, but for weak moments and moves worth under 0.05 eV, and any change that r²SCAN found in a larger supercell is added in each. Unless it's noted otherwise, the r²SCAN and rev-vdW-DF2 values are VASP's, shifted by our DFT code's difference from it on single points in r²SCAN. The HSE06 value comes from the same code and supercells as its levels, with no dispersion forces. The rev-vdW-DF2 value comes from single points in VASP on r²SCAN's structures and spins, at each charge within 0.5 eV of the lowest in r²SCAN. HSE06's and rev-vdW-DF2's formation energies haven't been checked against measurements.", "r²SCAN": {"program": "VASP, shifted towards our DFT code", "charge": 1, "energy_eV": 0.17}, "HSE06": {"program": "our DFT code", "charge": 1, "energy_eV": 0.12, "by_charge_with_fermi_level_at_valence_band_top_eV": {"+1": -0.94}}, "rev-vdW-DF2": {"program": "VASP, shifted towards our DFT code", "charge": 1, "energy_eV": 0.22}, "agreement": {"on_the_sign": "they agree", "spread_eV": 0.1, "spread_as_percent_of_the_mean_size": 59}}, "explaining_quantities": {"about": "These are for the first supercell, and the charges that came out stable, except those whose energy is only an estimate. Each functional relaxes from the last one's structure, and stops once it's predicted to gain under 8 meV more (16 in r²SCAN, after its first step), so distances may be a few hundredths of an Å off its own minimum, or still the last one's. One k-point can split bonds that should be equal, by as much as 6% for a soft centre in a narrow gap, and so a splitting of that size doesn't show a real distortion. A guest's move off its site may be false too. Orbitals are Kohn–Sham ones at the supercell's one k-point, which misses the band edges, and count from that functional's own valence-band top with no correction for the cell's charge, so they aren't transition levels. The nearest atoms needn't all be bonded.", "host_band_edges_on_r²SCAN's_structure_with_the_mean_potentials_aligned": {"r²SCAN": {"valence_band_top_eV": 0.0, "conduction_band_bottom_eV": 1.53}, "HSE06": {"valence_band_top_eV": -0.39, "conduction_band_bottom_eV": 1.72}}, "host_static_permittivity_in_r²SCAN_principal_values": [9.1, 9.1, 9.1], "r²SCAN": {"moments_and_shares": "within VASP's atomic spheres", "nearest_atoms_of_the_replaced_atom_Å": {"Cd": [2.54, 2.54, 2.55, 2.55]}, "by_charge": {"+1": {"no_atom_moved_in_this_functional": true, "nearest_atoms_Å": {"Cd": [2.91, 2.91, 2.95, 2.95]}, "guest_off_its_site_Å": 0.0, "largest_move_of_a_host_atom_Å": 0.4, "the_cell's_moment_μB": 0, "highest_filled_orbital": {"eV": -0.11, "percent_on_the_guest": 1}, "lowest_empty_orbital": {"eV": 2.39, "percent_on_the_guest": 1}}}}, "HSE06": {"moments_and_shares": "Hirshfeld's and Voronoi's, in our DFT code", "nearest_atoms_of_the_replaced_atom_Å": {"Cd": [2.54, 2.54, 2.55, 2.55]}, "by_charge": {"+1": {"no_atom_moved_in_this_functional": true, "nearest_atoms_Å": {"Cd": [2.91, 2.91, 2.95, 2.95]}, "guest_off_its_site_Å": 0.0, "largest_move_of_a_host_atom_Å": 0.4, "the_cell's_moment_μB": 0, "highest_filled_orbital": {"eV": -0.14, "percent_on_the_guest": 1}, "lowest_empty_orbital": {"eV": 3.0, "percent_on_the_guest": 1}}}}, "DD-RSH-CAM": {"moments_and_shares": "Hirshfeld's and Voronoi's, in our DFT code", "nearest_atoms_of_the_replaced_atom_Å": {"Cd": [2.54, 2.54, 2.55, 2.55]}, "by_charge": {"+1": {"no_atom_moved_in_this_functional": true, "nearest_atoms_Å": {"Cd": [2.91, 2.91, 2.95, 2.95]}, "guest_off_its_site_Å": 0.0, "largest_move_of_a_host_atom_Å": 0.4, "the_cell's_moment_μB": 0, "highest_filled_orbital": {"eV": -0.16, "percent_on_the_guest": 1}, "lowest_empty_orbital": {"eV": 3.61, "percent_on_the_guest": 1}}}}}, "structure": {"host": {"relaxed_in": "r²SCAN", "relaxed_by": "our DFT code", "cell": {"a": 5.878}, "sites": [["Cd", "4a", 0, 0, 0], ["S", "4c", 0.25, 0.25, 0.25]], "starting_structure": "a measured one from the Crystallography Open Database"}, "defect_in_r²SCAN": {"supercell_vectors_Å": [[-8.816, 0.0, 8.816], [0.0, 8.816, 8.816], [-8.816, 8.816, 0.0]], "the_16_nearest_atoms_from_the_guest_by_charge_Å": {"+1": [["Cd", -1.69, -1.67, -1.69], ["Cd", 1.69, -1.68, 1.69], ["Cd", 1.7, 1.71, -1.7], ["Cd", -1.7, 1.71, 1.7], ["S", -0.03, -2.96, 2.96], ["S", 2.96, -2.96, -0.03], ["S", -2.96, -0.02, 2.96], ["S", 0.03, -2.96, -2.97], ["S", 2.96, -0.03, -2.97], ["S", -2.96, -2.96, 0.03], ["S", 2.97, 0.03, 2.97], ["S", 2.97, 2.97, 0.03], ["S", -2.97, 2.97, -0.03], ["S", 0.03, 2.97, 2.97], ["S", -0.03, 2.97, -2.97], ["S", -2.97, 0.03, -2.97]]}}}, "notes": {"on all the methods": ["Charges from +1 to −1 were calculated, in a supercell of 54 atoms whose images lie 12.5 Å apart. There, at one mean-value k-point, away from Γ, VASP relaxed 22 defect structures with PBEsol, and then, with r²SCAN, the best at each charge that the defect held. A relaxation stops, often at its first step in the second functional, once it is predicted to gain under 4 meV more in the first or 8 meV in the second (16 after its first step), and that gain is counted. One that runs out of steps may have up to 50 meV left. The size correction (after Kumagai and Oba) uses a static permittivity of 9.1. Of the structures in PBEsol, 12 began from random distortions, at a charge of +1. Where PBEsol left other forms near the best there, the lowest few were relaxed in r²SCAN too. That stage found no clearly lower state that is counted. Since the first supercell's size can decide between close structures, one more of them, at a charge of +1, was relaxed in r²SCAN in a larger one too. No clearly lower state came of that.", "At a charge of +1, it has 4 Cd at 2.91 to 2.95 Å, where S had 4 Cd at 2.55 Å.", "At a charge of −1 the extra electrons spread widely from each of the search's usual starting structures that settled in PBEsol, whose conduction band lies too low. So four distorted starting structures were relaxed again at a k-point where that band lies 0.78 eV higher. None gave a settled structure with those electrons localised in the gap. A DX centre isn't ruled out.", "Only the nearest neighbours are listed, so longer bonds may be left out.", "Every value leaves out spin–orbit coupling, which in r²SCAN narrows the host's gap by 0.02 eV (1%).", "The host was relaxed with its symmetry kept. On a coarser k-mesh that both codes took, VASP's gap with the supercell's PAW files differs from our DFT code's in HSE06 by −0.006 eV (−0.3%), and in DD-RSH-CAM by +0.008 eV (+0.3%).", "DD-RSH-CAM's share of exact exchange comes from the electronic permittivity in r²SCAN, and wasn't made self-consistent. Fitted to the screening in the random-phase approximation on r²SCAN's bands, its inverse range is 1.23 Å⁻¹.", "The search can still miss a lower structure. In 91 settled defects of a random sample, twelve further random starting structures at each charge that they held lowered the least energy at some Fermi level by over 0.1 eV in 11, in r²SCAN's first supercell. The median of those falls was 0.4 eV (17% of the gap), and the largest 1.9 eV. Counting unstable charges too, 27 of 424 states fell by over 0.1 eV. This record's values include no such further random structures.", "To scale any error here, 0.1 eV is 4.7% of this crystal's gap in HSE06. The tests and other runs of ours that the methods' notes cite mostly used earlier builds of the programs."], "on r²SCAN": ["Aligned by the mean electrostatic potential, HSE06's valence-band top lies 0.39 eV below r²SCAN's, and its conduction-band bottom 0.19 eV above r²SCAN's, whose gap is 1.53 eV with the supercell's settings. Unless it is said below, a deep level stays put while those edges move, so its depth changes by that edge's shift.", "With r²SCAN, VASP also relaxed the states that are stable or nearly so in a larger supercell, of 128 atoms whose images lie 16.6 Å apart, and corrected them likewise. That changed their energies by −0.04 eV at +1. The results include those changes, while the structures are the first cell's. Any other charge takes the change of the nearest one that was repeated. Counting from the valence-band top, the first cell alone gave (+1/0) shallow, about 0.027 eV from the conduction-band bottom by a hydrogen-like model.", "The level (+1/0) is shallow: no deeper state of its electron was found by a search that began in PBEsol, and a hydrogen-like model with a calculated band mass of 0.17 free-electron masses binds it by roughly 0.027 eV.", "I₂ is taken as no richer than at 1000 K and 1 bar, and all else is at 0 K. With the Fermi level less than 1.41 eV above the valence-band top its energy is below zero, so it would form until it had pushed the Fermi level back.", "The supercell's shape and volume were held, and the strain around this I reaches its images, so the formation energies may be too high or too low.", "The chemical potentials rest on energies at 0 K in r²SCAN, by our DFT code, of the elements, the host and any competing phases, each relaxed within its symmetry and searched for lower magnetic states in small cells. Those phases were picked from lists of known and predicted crystals by earlier calculations and learned potentials' estimates, so one may have been missed. Unmeasured cells that seem to be only the host with a little of the guest weren't counted."], "on HSE06": ["Our DFT code then relaxed the perfect cell and two of the defect's structures in HSE06, on the same lattice. The perfect cell's atoms hardly moved. The valence-band top is the perfect cell's highest level, moved by HSE06's step from its k-point to the true top, and the gap of 2.1 eV is HSE06's by our DFT code.", "At each structure's end our DFT code searched for a lower electronic state, with the net spin free. The atoms were held in that search, so it can miss a state that is lower only once they have moved. For the states that count it found none more than 0.03 eV lower.", "With r²SCAN, VASP also relaxed the states that are stable or nearly so in a larger supercell, of 128 atoms whose images lie 16.6 Å apart, and corrected them likewise. That changed their energies by −0.04 eV at +1. HSE06 wasn't run in that cell, and its energies at those charges are given the same changes. Any other charge takes the change of the nearest one that was repeated.", "As the Fermi level rises through the gap, the defect's charge goes from +1 to 0. (+1/0) is shallow: no deeper state of its electron was found, and a hydrogen-like model with a calculated band mass of 0.17 free-electron masses binds it by roughly 0.027 eV. No negative state was found to be stable in the gap.", "Counting from the valence-band top, the study from r²SCAN's energies, in the same gap, has (+1/0) shallow, about 0.027 eV from the conduction-band bottom by a hydrogen-like model.", "In HSE06 some of the charge is in a band at a charge of 0, so that state is left out.", "The defect's own relaxation in HSE06 gained 0.00 eV at +1.", "These further numbers aren't settled. A state at a charge of 0 isn't counted, since some of the charge is in a band. If it is counted, then by HSE06's own states, at +1 and 0, (+1/0) lies 0.65 eV inside the conduction band. The energy of so spread an electron depends on the cell. At its one k-point, the perfect crystal's lowest empty level lies 0.92 eV above the conduction-band bottom, and the electron gains up to 0.10 eV by exchange with itself.", "A shallow level's depth isn't the hybrid's own, since the model takes the mass and permittivity that the study in r²SCAN used."], "on DD-RSH-CAM": ["Our DFT code then relaxed the perfect cell and two of the defect's structures in DD-RSH-CAM, on the same lattice. The perfect cell's atoms hardly moved. The valence-band top is the perfect cell's highest level, moved by DD-RSH-CAM's step from its k-point to the true top, and the gap of 2.7 eV is DD-RSH-CAM's by our DFT code. DD-RSH-CAM's share of exact exchange falls from 100% at short range to 18% at long range, which is the inverse of the crystal's electronic permittivity, and is half way between at 0.4 Å.", "At each structure's end our DFT code searched for a lower electronic state, with the net spin free. The atoms were held in that search, so it can miss a state that is lower only once they have moved. For the states that count it found none more than 0.03 eV lower.", "With r²SCAN, VASP also relaxed the states that are stable or nearly so in a larger supercell, of 128 atoms whose images lie 16.6 Å apart, and corrected them likewise. That changed their energies by −0.04 eV at +1. DD-RSH-CAM wasn't run in that cell, and its energies at those charges are given the same changes. Any other charge takes the change of the nearest one that was repeated.", "As the Fermi level rises through the gap, the defect's charge goes from +1 to 0. (+1/0) is shallow: no deeper state of its electron was found, and a hydrogen-like model with a calculated band mass of 0.17 free-electron masses binds it by roughly 0.027 eV. No negative state was found to be stable in the gap.", "Counting from the valence-band top, the study from r²SCAN's energies, in HSE06's gap of 2.1 eV, has (+1/0) shallow, about 0.027 eV from the conduction-band bottom by a hydrogen-like model.", "In DD-RSH-CAM some of the charge is in a band at a charge of 0, so that state is left out.", "The defect's own relaxation in DD-RSH-CAM gained 0.00 eV at +1.", "These further numbers aren't settled. A state at a charge of 0 isn't counted, since some of the charge is in a band. If it is counted, then by DD-RSH-CAM's own states, at +1 and 0, (+1/0) lies 0.48 eV inside the conduction band. The energy of so spread an electron depends on the cell. At its one k-point, the perfect crystal's lowest empty level lies 0.96 eV above the conduction-band bottom, and the electron gains up to 0.29 eV by exchange with itself.", "A shallow level's depth isn't the hybrid's own, since the model takes the mass and permittivity that the study in r²SCAN used."]}, "run_times": ["HSE06 single point, with a search for lower states, in our DFT code (54 atoms): 143 s on 8 vCPUs (AMD EPYC).", "HSE06 relaxation, with a search for lower states, in our DFT code, 3 runs (54 atoms): 67 to 271 s each on 8 vCPUs (AMD EPYC).", "HSE06 band edges of the host in our DFT code (2 atoms): 5 s on 16 vCPUs (AMD EPYC).", "DD-RSH-CAM single point, with a search for lower states, in our DFT code (54 atoms): 201 s on 8 vCPUs (AMD EPYC).", "DD-RSH-CAM relaxation, with a search for lower states, in our DFT code, 3 runs (54 atoms): 152 to 413 s each on 8 vCPUs (AMD EPYC, Intel Xeon).", "DD-RSH-CAM band edges of the host in our DFT code (2 atoms): 7 s on 16 vCPUs (AMD EPYC).", "HSE06 single point of a reference in our DFT code, 2 runs (4 to 32 atoms): 17 to 44 s each on 8 vCPUs (AMD EPYC).", "r²SCAN single point, with a search for lower states, in our DFT code, 2 runs (54 atoms): 43 to 46 s each on 8 vCPUs (AMD EPYC).", "r²SCAN single point of a reference in our DFT code, 2 runs (4 to 32 atoms): 3 to 6 s each on 8 vCPUs (AMD EPYC)."]}